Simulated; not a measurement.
{"formula": "ScZr2P", "space_group": "Cmcm", "property": "plasma frequency and Fermi velocity", "method": {"name": "r²SCAN", "program": "The DFT code and BoltzTraP2 26.3.1", "known_error": "In our tests on 28 metals, its plasma frequencies missed the measured ones by 13% in the median and were mostly too high, most of all in the magnets Fe and FeSn, at 1.7 and 2.6 times the measured."}, "notes": ["BoltzTraP2 interpolated the bands from 235 irreducible k-points. The sums over the Fermi surface are at 300 K, without spin–orbit coupling. The plasma frequency is Drude's, unscreened. All electrons are taken to have one mean free path λ, which isn't calculated. Correlations that make electrons heavier are left out.", "These are the figures of the magnetic order that is given, and can change much with that order.", "The remaining notes are on the crystal's structure and ground state.", "r²SCAN can give a metal moments that are too large, or that the real one lacks, and can choose the wrong order."], "values": {"plasma_frequency_eV": 2.54, "rms_fermi_velocity_1e5_m_per_s": 3.15, "resistivity_times_mean_free_path_1e-16_ohm_m2": 25.1, "lowest_plasma_frequency_eV": 1.52, "highest_plasma_frequency_eV": 3.51, "resistivity_times_mean_free_path_along_best_axis_1e-16_ohm_m2": 13.9, "resistivity_times_mean_free_path_along_worst_axis_1e-16_ohm_m2": 58.3}, "structure": {"cell": {"a": 3.589, "b": 10.724, "c": 8.409}, "sites": [["Sc", "4c", 0, 0.0688, 0.25], ["Zr", "8f", 0, 0.3608, 0.0465], ["P", "4c", 0, 0.7652, 0.25]], "relaxed_in": "r²SCAN", "starting_structure": "a calculated one from the Alexandria database"}, "ground_state": {"method": "r²SCAN", "program": "dft", "energy_above_hull_meV_per_atom": 35, "magnetic_order": "antiferromagnetic"}, "notes_on_the_results": {"notes": ["The plasma frequency is 3.51 eV along a, 2.16 along c and 1.52 along b, with a root mean square of 2.54. On their own k-mesh, these sums have 0.50 states per eV and atom at the Fermi level.", "The resistivity times λ is 13.9 × 10⁻¹⁶ Ω m² along a, 33.0 along c and 58.3 along b, with a harmonic mean of 25.1."]}, "run_times": {"this_property": ["r²SCAN single point with band energies, 3 runs (8 atoms, 576 k-points, spin-polarised): from 26 s (bands at 88 k-points) to 36 s (bands at 235 k-points) on 16 vCPUs (AMD EPYC), summing to 97 s.", "BoltzTraP2, band interpolation and Boltzmann transport, 2 runs (8 atoms, 12 bands): 4 s (88 irreducible k-points) and 4 s (235 irreducible k-points) on 4 vCPUs (Intel Xeon).", "Together these used 26 vCPU-minutes."]}}